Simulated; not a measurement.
{"formula": "K4IO5", "space_group": "I4", "property": "band gap", "method": {"name": "HSE06, without phonons or spin–orbit coupling, but for the values that name the coupling", "program": "dft", "known_error": "We have no test on such magnets, and in our tests on 44 magnetic insulators of 3d metals HSE06 missed the measured gap by 0.7 eV on average."}, "notes": ["Whether the gap is direct is judged in the zone of the magnetic cell, which is twice as large as the crystal's primitive cell and folds its bands.", "That is with the moments along c, and is only an estimate, since a magnet's band edges may be other states in the two methods.", "The remaining notes are on the crystal's structure and ground state.", "r²SCAN can choose the wrong magnetic order, or give one to a crystal that really has none."], "caution": "The crystal's structure or ground state is in some doubt; see the notes after the results.", "values": {"band_gap_eV": 1.78, "gap_type": "indirect", "least_direct_gap_eV": 1.91, "band_gap_with_spin_orbit_eV": 1.77, "sizes_of_the_largest_moments_within_atomic_spheres_μB": {"O": 0.17}}, "structure": {"cell": {"a": 8.022, "c": 5.549}, "sites": [["K", "8c", 0.089, 0.2975, 0], ["I", "2a", 0, 0, 0.485], ["O", "2a", 0, 0, 0.1536], ["O", "8c", 0.0759, 0.2316, 0.5051]], "relaxed_in": "r²SCAN", "starting_structure": "a calculated one from the Alexandria database"}, "ground_state": {"method": "r²SCAN", "program": "dft", "energy_above_hull_meV_per_atom": 67, "band_gap_eV": 0.94, "band_gap_with_spin_orbit_eV": 0.93, "magnetic_order": "antiferromagnetic", "kind_of_order_is_decided_in_this_method": false}, "notes_on_the_results": {"notes": ["The gap with spin–orbit coupling is HSE06's, less the 0.01 eV that the coupling takes from the gap in r²SCAN on this structure.", "The remaining notes are on the crystal's structure and ground state.", "The magnetic order is undecided, since the lowest states are too close to rank with confidence.", "The gap depends on the order: in r²SCAN and on the same k-points, another state, with a net moment of 1.0 μB per formula unit, has a gap that is 0.29 eV narrower."]}, "run_times": {"this_property": ["HSE06 single point with band energies (20 atoms, 24 k-points, bands at 4 k-points, spin-polarised): 2.1 min on 16 vCPUs (Intel Xeon)."]}}